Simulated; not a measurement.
{"formula": "CoTa2O6", "space_group": "P4_2/mnm", "property": "the electronic and static permittivities, Born charges and optical vibrations at Γ", "method": {"name": "the dielectric response, starting from the crystal as relaxed in HSEsol", "program": "our DFT code", "run_in": "HSEsol", "as_run": ["Our DFT code calculated the response to a field and the vibrations at Γ by perturbation theory in HSEsol, for the relaxed crystal, in its magnetic order and averaged over that order's domains. The force constants come from a coarser k-mesh than usual, on which soft polar vibrations come out too soft."], "by_quantity": ["birefringence: HSEsol, of the electrons alone, at long wavelengths; in size", "refractive index: HSEsol, of the electrons alone, at long wavelengths"], "in_general": "Perturbation theory gives the electronic permittivity and, except in most magnets, the Born charges. Where it can't take the ground state's functional, another stands in. Harmonic vibrations give the ions' part. Against measurements, r²SCAN's electronic permittivity was typically 5% off (HSE06's 2%), at worst 31% high or 66% low, and the top frequency 3%. Across 120 crystals, r²SCAN's static permittivity was typically 4% off below 20, and 21% above. Our DFT code gives the electrons' response and force constants. A repeat uses VASP. Our own scripts take slopes where runs give only forces or Berry phases, impose symmetry and sum rules, find the modes, and apply Gonze and Lee's formulas."}, "notes": ["Our DFT code calculated the response to a field and the vibrations at Γ by perturbation theory in HSEsol, for the relaxed crystal, in its magnetic order and averaged over that order's domains. The force constants come from a coarser k-mesh than usual, on which soft polar vibrations come out too soft."], "structure": {"cell": {"a": 4.714, "c": 9.074}, "sites": [["Co", "2a", 0, 0, 0], ["Ta", "4e", 0, 0, 0.3308], ["O", "4f", 0.311, 0.311, 0], ["O", "8j", 0.2956, 0.2956, 0.3239]], "relaxed_in": "HSEsol", "starting_structure": "a measured one from the Crystallography Open Database"}, "values": {"electronic_permittivity": 4.85, "static_permittivity": 28.3, "refractive_index": 2.203, "birefringence": 0.087, "lowest_optical_vibration_at_Γ_in_cm⁻¹": 39, "highest_vibration_at_Γ_without_the_longitudinal_shift_in_cm⁻¹": 915, "highest_vibration_at_Γ_with_the_longitudinal_shift_in_cm⁻¹": 915}, "notes_on_the_results": {"notes": ["Electronic permittivity ε∞, with the ions held: 4.73 in the plane of a and b and 5.11 along c, with a mean of 4.85. Well below the gap and above the vibrations, the mean gives a refractive index of 2.203, and the birefringence is 0.087, with the higher index for a field along c.", "Born charges in e, as means over directions: Co +2.32 (principal values +1.92, +2.21 and +2.82), Ta +7.26 (principal values +6.18, +7.77 and +7.81), O1 −2.68 (principal values −3.87, −2.92 and −1.25), O2 −2.87 (principal values −5.16, −2.15 and −1.30).", "Static permittivity, with the ions free and the cell held: 28.4 in the plane of a and b and 28.2 along c, with a mean of 28.3. Of the 23.4 that the ions add to the mean, 12.3 comes from the vibration at 224 cm⁻¹ (kinetic energy 76% O, 13% Ta and 11% Co) and 7.16 from that at 299 cm⁻¹ (79% O and 11% Ta). The lowest vibration that adds 0.1 or more is at 132 cm⁻¹ (60% Co and 35% Ta), and adds 0.16. The polar vibrations' mean frequency, weighted by what each adds and taken over inverse squares, is 254 cm⁻¹.", "Optical vibrations at Γ, without the longitudinal shift, run from 39 to 915 cm⁻¹, and number 51. The lowest one's kinetic energy is 99% Ta, and the highest one's 99% O. With the field that a long polar wave brings, the polar vibrations reach 901 cm⁻¹ at most, so the highest frequency is still the 915 of one that isn't polar."]}, "run_times": {"this_calculation": ["Our DFT code, HSEsol DFPT Γ-point phonons with their ground state (36 atoms, 8 k-points, spin-polarised): 2.4 h on 32 vCPUs (AMD EPYC).", "Our DFT code, HSEsol single point (36 atoms, 12 k-points, spin-polarised): 8.8 min on 16 vCPUs (AMD EPYC).", "Our DFT code, HSEsol DFPT permittivity and Born charges with their ground state (36 atoms, 12 k-points, spin-polarised): 28 min on 32 vCPUs (AMD EPYC).", "Together these used 93 vCPU-hours."]}}